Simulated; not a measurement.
{"formula": "Ca3GeSe4", "space_group": "Pmm2", "property": "refractive index and optical absorption", "method": {"name": "r²SCAN+rVV10 by independent particles, moved to HSE06's gap, without excitons, local fields, phonons or spin–orbit coupling", "program": "dft", "known_error": "In our tests on 54 crystals with direct gaps over 1.2 eV, it missed the refractive index measured below the gap by 3% on average, while Abbe numbers were about a quarter too high, and absorption near the edge was often only half the measured."}, "notes": ["The onsets share the error of HSE06's gap. In our tests on 150 semiconductors to which it gave 1 to 4 eV, HSE06 missed the measured gap by 0.3 eV on average, and was up to about 1 eV too narrow in ionic ones.", "Coordinates of k are in the reciprocal axes of the conventional cell.", "The remaining notes are on the crystal's structure and ground state.", "The gap in r²SCAN+rVV10 is typically 20 to 30% too narrow, by our tests."], "caution": "Some of these results are doubtful; see the notes after them.", "structure": {"cell": {"a": 4.109, "b": 11.747, "c": 4.18}, "sites": [["Ca", "1a", 0, 0, 0], ["Ca", "2h", 0.5, 0.2519, 0.4945], ["Ge", "1b", 0, 0.5, 0.0365], ["Se", "1c", 0.5, 0, 0.4998], ["Se", "1d", 0.5, 0.5, 0.4382], ["Se", "2g", 0, 0.2538, 0.9961]], "relaxed_in": "r²SCAN+rVV10", "starting_structure": "a calculated one from the Open Quantum Materials Database"}, "values": {"refractive_index_at_long_wavelengths": 2.79, "electronic_permittivity": 7.81, "refractive_index_at_589_nm": 3.09, "refractive_index_at_589_nm_by_polarisation": {"along a": 3.42, "along b": 2.88, "along c": 2.99}, "birefringence_at_long_wavelengths": 0.33, "birefringence_at_589_nm": 0.543, "abbe_number": null, "onset_of_direct_absorption_at_1_per_μm_eV": 1.51, "onset_above_band_gap_eV": 0.0, "onset_of_direct_absorption_at_10_per_μm_eV": 2.3, "direct_absorption_at_589_nm_per_μm": 7.7, "efficiency_of_an_ideal_solar_cell_0.5_μm_thick_by_direct_absorption_percent": 31.9}, "ground_state": {"method": "r²SCAN+rVV10", "program": "dft", "energy_above_hull_meV_per_atom": 36, "magnetic_order": "none"}, "notes_on_the_results": {"notes": ["Every transition is moved up by 0.25 eV, which makes the least direct gap 1.51 eV, as in HSE06. That is also its band gap.", "The transition across r²SCAN+rVV10's least direct gap, at a point near k = (0.02, 0.01, 0.5), is allowed: its Kane energy 2|p|²/m is 2.42 eV, as a mean over polarisations (1.7 along a, 0.00 along b and 5.5 along c).", "Some polarisation reaches 1 per μm at 1.51 eV, and at 3.08 eV all of them do, a spread of 1.57 eV. By axis, it is first reached at 1.51 eV along a, 3.08 eV along b and 1.51 eV along c.", "Up to 9 eV, the mean ε₂, smoothed, has peaks of 6.8 at 2.9 eV, 9.5 at 4.1 eV and 12 at 4.8 eV.", "Light of 589 nm lies above the direct gap, so the index there is the real part of a complex one, which we haven't tested and which can change fast with the wavelength. The mean index rises by 0.1515 from 656 to 486 nm, for an Abbe number of 13.8, which doesn't count, since the crystal absorbs at or near those wavelengths.", "Sunlight (AM1.5G) offers 28.8 mA/cm² above the band gap of 1.51 eV, of which a film 500 nm thick on a mirror, with no reflection at its front, absorbs 28.7. With only the radiative loss of a perfect absorber with that gap, a film's efficiency would be 31.9%.", "Spin–orbit coupling, which is left out, narrows the band gap by 0.07 eV, and may move the onsets by as much.", "The remaining notes are on the crystal's structure and ground state.", "The crystal's relaxation began in space group Pm with 8 atoms in the primitive cell, and ended within 0.03 Å of the higher symmetry of space group Pmm2."]}, "run_times": {"this_property": ["HSE06 single point with band energies (8 atoms, 96 k-points, bands at 4 k-points): 45 s on 16 vCPUs (AMD EPYC).", "r²SCAN+rVV10 single point with independent-particle optics, 2 runs (8 atoms, 100 k-points): 26 s (1 k-point for the optics, 28 empty bands) and 8.8 min (53 empty bands) on 4 vCPUs (AMD EPYC).", "Together these used 49 vCPU-minutes."]}}